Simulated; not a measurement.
{"formula": "Mg2ZnF6", "space_group": "P-3m1", "property": "refractive index and optical absorption", "method": {"name": "r²SCAN by independent particles, moved to HSE06's gap, without excitons, local fields, phonons or spin–orbit coupling", "program": "dft", "known_error": "In our tests on 54 crystals with direct gaps over 1.2 eV, it missed the refractive index measured below the gap by 3% on average, while Abbe numbers were about a quarter too high, and absorption near the edge was often only half the measured."}, "notes": ["The onsets rest on HSE06's gap, which is too narrow in such halides, and leave out excitons, which lower a real edge and so take back part of that error. In our tests on five, that gap lay from 1.5 eV under the measured edge of absorption to 0.3 above it.", "The remaining notes are on the crystal's structure and ground state.", "The gap of a halide in r²SCAN is typically 25 to 35% too narrow, by our tests."], "structure": {"cell": {"a": 8.958, "c": 4.358}, "sites": [["Mg", "6g", 0.3389, 0, 0], ["Zn", "1a", 0, 0, 0], ["Zn", "2d", "1/3", "2/3", 0.4975], ["F", "6i", 0.1155, 0.8845, 0.7831], ["F", "6i", 0.2225, 0.7775, 0.2415], ["F", "6i", 0.4454, 0.5546, 0.7607]], "relaxed_in": "r²SCAN", "starting_structure": "a calculated one from the Alexandria database"}, "values": {"refractive_index_at_long_wavelengths": 1.41, "electronic_permittivity": 1.99, "refractive_index_at_589_nm": 1.42, "refractive_index_at_589_nm_by_polarisation": {"across c": 1.42, "along c": 1.4}, "birefringence_at_long_wavelengths": 0.022, "birefringence_at_589_nm": 0.022, "abbe_number": 110, "onset_of_direct_absorption_at_1_per_μm_eV": 8.57, "onset_above_band_gap_eV": 0.61, "onset_of_direct_absorption_at_10_per_μm_eV": 9.22, "direct_absorption_at_589_nm_per_μm": 0, "efficiency_of_an_ideal_solar_cell_0.5_μm_thick_by_direct_absorption_percent": 0.0}, "ground_state": {"method": "r²SCAN", "program": "dft", "energy_above_hull_meV_per_atom": 72, "magnetic_order": "none"}, "notes_on_the_results": {"notes": ["Every transition is moved up by 1.74 eV, which makes the least direct gap 8.00 eV, as in HSE06. The band gap in HSE06 is 7.96 eV, and without phonons nothing is absorbed between the two.", "The transition across r²SCAN's least direct gap, at Γ, is forbidden or nearly so: its Kane energy 2|p|²/m is under 0.01 eV. The first transition at that point whose mean Kane energy is 1 eV or more lies 0.57 eV higher.", "Direct absorption that is under 1 per μm, but can still matter in a thick piece, begins at the least direct gap of 8.00 eV.", "Some polarisation reaches 1 per μm at 8.53 eV, and at 8.71 eV all of them do, a spread of 0.18 eV. By axis, it is first reached at 8.71 eV across c and 8.53 eV along c.", "Up to 15 eV, the mean ε₂, smoothed by 0.1 eV, has a peak of 1.1 at 12.4 eV."]}, "run_times": {"this_property": ["HSE06 single point with band energies (27 atoms, 36 k-points, bands at 2 k-points): 35 s on 16 vCPUs (AMD EPYC).", "r²SCAN single point with independent-particle optics (27 atoms, 84 k-points, 186 bands, k·p interpolation between the k-points): 2.0 min on 4 vCPUs (AMD EPYC).", "r²SCAN single point with independent-particle optics (27 atoms, 84 k-points, 1 k-point for the optics, 51 empty bands): 32 s on 4 vCPUs (AMD EPYC).", "Together these used 19 vCPU-minutes."]}}